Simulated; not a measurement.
{"formula": "SbH2Cl6", "space_group": "C2/c", "property": "relaxed structure and formation energy", "method": {"name": "r²SCAN+rVV10", "program": "dft", "known_error": "On molecular and organic crystals with hydrogen in our tests, none with a Hubbard U, it put 14 formation energies 0.1 eV per atom below their measured enthalpies, and made volumes 5% too small, on average. Its competing phases and elements may have used any of our builds. Put on one zero, their energies agreed within 0.13 meV per atom in nine of ten, but about one magnetic run in fifty ended in another state."}, "notes": ["The values with spin–orbit coupling rest on a further run, with no atom moved and the spins started along c. All the others leave it out.", "The hull is built from a list of measured and predicted phases of these elements, in the same method. Most of those were relaxed by a learned potential and then loosely by DFT, which in a few left the potential's cell as it was.", "The formation energy leaves out zero-point energy, which matters with so much hydrogen.", "A label such as Cl1 counts that element's sites, in the structure's order.", "The formation energy is relative to rhombohedral Sb, H₂ molecules and Cl₂ molecules.", "Our list of phases has no other structure of this formula, so none was compared.", "Its gap is called direct or indirect in the zone of the magnetic cell, which is twice as large as the crystal's primitive cell and folds its bands.", "r²SCAN+rVV10 can choose the wrong magnetic order, or give one to a crystal that really has none."], "caution": "Some of these results are doubtful; see the notes after them.", "values": {"formation_energy_eV_per_atom": -0.765, "energy_above_hull_meV_per_atom": 63, "cohesive_energy_eV_per_atom": 2.47, "band_gap_eV": 0.35, "gap_is_direct": false, "least_direct_gap_eV": 0.38, "density_g_per_cm3": 2.62, "volume_Å3_per_atom": 23.67, "magnetic_order": "antiferromagnetic", "kind_of_order_is_decided_in_this_method": true, "net_moment_μB_per_formula_unit": 0.0, "formation_energy_with_spin_orbit_eV_per_atom": -0.761, "band_gap_with_spin_orbit_eV": 0.35, "dimensions_of_bonding": 1, "is_polar": false, "nearest_neighbours_Å": {"H–Cl": 1.3, "Sb–Cl": 2.35}, "neighbours": {"Sb": "6 Cl (2 at 2.35, 2 at 2.53 and 2 at 2.83 Å)", "H": "1 Cl at 1.30 Å, facing 1 Cl at 2.36 Å (Cl–H···Cl 174°)", "Cl1": "2 Sb at 2.53 and 2.83 Å (97° apart)", "Cl2": "1 Sb at 2.35 Å", "Cl3": "1 H at 1.30 Å"}, "lowest_mixture_of_other_formulas": [{"formula": "HCl", "space_group": "Cmc2_1", "share_of_atoms": 0.444, "formation_energy_eV_per_atom": -0.632, "structure_is_from": "the Materials Project"}, {"formula": "SbCl5", "space_group": "P2_1/c", "share_of_atoms": 0.333, "formation_energy_eV_per_atom": -0.907, "structure_is_from": "the Materials Project"}, {"formula": "SbCl3", "space_group": "Pnma", "share_of_atoms": 0.222, "formation_energy_eV_per_atom": -1.099, "structure_is_from": "the Materials Project"}], "energy_above_that_mixture_meV_per_atom": 63}, "structure": {"cell": {"a": 12.44, "b": 11.225, "c": 6.206, "beta": 100.53}, "sites": [["Sb", "4e", 0, 0.1128, 0.25], ["H", "8f", 0.1222, 0.4763, 0.7993], ["Cl", "8f", 0.1201, 0.0799, 0.6211], ["Cl", "8f", 0.1212, 0.2499, 0.1368], ["Cl", "8f", 0.1296, 0.4139, 0.6267]], "relaxed_in": "r²SCAN+rVV10", "before_relaxation": {"source": "a calculated one from the Alexandria database", "space_group": "C2/c", "cell": {"a": 14.491, "b": 12.53, "c": 6.362, "beta": 99.15}, "sites": [["Sb", "4e", 0, 0.1008, 0.25], ["H", "8f", 0.129, 0.4779, 0.7976], ["Cl", "8f", 0.1042, 0.071, 0.6085], ["Cl", "8f", 0.104, 0.2255, 0.1337], ["Cl", "8f", 0.1328, 0.4188, 0.6315]]}}, "notes_on_the_results": {"notes": ["DFT reaches this structure both by itself and after a learned potential has taken the relaxation's first steps. No distortion of lower symmetry was looked for, except any that an order of spins or orbitals brings, so the crystal may be unstable against one.", "Through its 6 Cl, Sb shares edges with 2 Sb.", "The strongest bonds, judged by their lengths, form chains and separate HCl groups, and the shortest contact between those is H–Cl at 2.36 Å. That joins two of one kind of part, and not parts of different kinds. Between atoms other than H it is Cl–Cl at 3.54 Å.", "Spin–orbit coupling changes the gap by at most a third, and on average narrows the direct gaps by under a third of the least one, so the bands are taken not to be inverted by it.", "In r²SCAN+rVV10, a gap as narrow as this crystal's is often half the real one, or less.", "By the formula's charges, its Sb has a partly filled s shell, so in the real crystal those ions may split into two valences, and have no moments. In our tests the lowest forms of BaBiO₃, SrBiO₃ and BiO₂ had two Bi sites and no moments."]}, "run_times": {"relaxation_and_ground_state": ["The learned potential PET-MAD, first guess at the structure, which DFT may not use (18 atoms): 15 s on 4 vCPUs (AMD EPYC).", "r²SCAN+rVV10 single point, 27 runs (spin-polarised): from 7 s (18 atoms, 30 k-points, light settings) to 32 s (36 atoms, 16 k-points, light settings) on 16 vCPUs (Intel Xeon), summing to 5.8 min.", "r²SCAN+rVV10 single point (18 atoms, 30 k-points, light settings): 10 s on 4 vCPUs (Intel Xeon).", "r²SCAN+rVV10 relaxation, 7 runs (spin-polarised): from 11 s (18 atoms, 24 k-points, 2 steps) to 70 s (36 atoms, 48 k-points, 7 steps) on 16 vCPUs (Intel Xeon), summing to 3.3 min.", "r²SCAN+rVV10 single point with band energies, 3 runs (36 atoms, spin-polarised): from 21 s (16 k-points, bands at 13 k-points) to 81 s (48 k-points, bands at 67 k-points) on 16 vCPUs (Intel Xeon), summing to 2.2 min.", "r²SCAN+rVV10+SOC single point with band energies, 2 runs (36 atoms, 16 k-points): 54 s (bands at 13 k-points) and 1.9 min (with a search for the band edges over many further k-points) on 16 vCPUs (Intel Xeon).", "Together these used 3.8 vCPU-hours."]}}